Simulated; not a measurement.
{"material": "BaTiO₃/La₀.₅Y₀.₅ScO₃ on BaTiO₃(001)", "family": "junctions of perovskite oxides", "design": {"substrate": "BaTiO3", "face": "001", "first": "BaTiO3", "second": "La0.5Y0.5ScO3"}, "junction": "BaTiO₃/La₀.₅Y₀.₅ScO₃ on BaTiO₃(001)", "structure": "perovskite", "substrate": "BaTiO₃", "face": "(001)", "method": {"program": "dft", "version": "0.2.0 for most permittivities and relaxations of superlattices", "settings": "PAW at 520 eV. Each layer is relaxed in r²SCAN as a strained bulk crystal. Its band edges are those of a dielectric-dependent hybrid, which is PBE0 with its share of exact exchange set once to the inverse of the layer's electronic permittivity in r²SCAN. r²SCAN adds the shifts from a finer k-mesh and from spin–orbit coupling. The potentials at the atoms of an r²SCAN superlattice line up the two layers, whose middles are held while the interfaces relax, and the barriers are the mean of its two interfaces'."}, "check_against_measurements": {"summary": "The barrier for holes was compared with five measured junctions (Schafranek et al., 2011; Treske et al., 2015; Baniecki et al., 2017; Kim et al., 2019; Hoffmann et al., 2026), which are too few for a verdict. Two of the five are photoemission values that their authors think 0.3 and 0.4 eV too small, and two more junctions were left out since laboratories disagree. Its mean error was 0.58 eV in a value, more than the measured values' mean size of 0.34 eV, and 0.43 eV in a change between two junctions, which beats predicting no change (0.73 eV) only through one of the five. Two barriers calculated as 1.1 eV were measured as 0.16 and 0.30 eV, and one calculated as −0.54 eV as 0.15 eV. HSE06, which hadn't been chosen beforehand, did better on the same five, with 0.37 eV in a value and 0.16 eV in a change. The barrier for electrons did worse than predicting no change, with a mean error of 1.2 eV on six junctions, whose values were derived from valence offsets and gaps, or from tunnelling fits that their authors call underestimates (Kim et al., 2017 and 2019; Cho et al., 2021). Alloys and the gaps are unchecked.", "properties": {"barrier for holes": {"bar": "missed, with too few cases, an error in a change of 0.43 eV, against a bar of 0.35 and 0.73 for predicting no change, and an error in a value of 0.58 eV, against a bar of 0.17", "least_change_taken_as_resolved": "0.75 eV"}}, "failed": {"barrier for electrons": "an error in a change of 0.83 eV, against a bar of 0.13 and 0.27 for predicting no change"}}, "warnings": "An alloy is one small ordered cell, the interfaces are undoped, and the atoms don't vibrate. Whether a layer could be grown, or would relax its strain, separate or take another structure, is untested. Each bulk layer keeps a centre of inversion, so a ferroelectric is calculated unpolarised. The superlattice's free planes can polarise. In five junctions with a titanate, barring their moves in the plane changed the r²SCAN line-up by up to 0.05 eV. Relaxed in the DFT code's r²SCAN, eleven alloys' lattice constants lay from 0.1% below to 0.8% above the interpolated ones, so an alloy's strains can be out by that much. Two B cations in equal amounts are in rock-salt order, whose gap may be far from a random alloy's. The layers share an AO plane at one interface and a BO₂ plane at the other, and the barriers are the mean of the two. Those planes leave no charge even where the cations' valences differ, so any electron gas is left out.", "definitions": "The barrier for electrons is the second layer's conduction edge less the first's, and that for holes is the first's valence edge less the second's. Of the four methods, the last is the result, and the only one that the check against measurements speaks of. The substrate only sets the lattice in the plane. Strain is positive under tension, against a lattice that in an alloy is interpolated linearly between calculated ones.", "barriers_from_the_first_layer_into_the_second_eV": {"r²SCAN": {"electrons": 2.388, "holes": 0.004}, "HSE06": {"electrons": 2.642, "holes": 0.001}, "dielectric-dependent hybrid": {"electrons": 2.8, "holes": 0.325}, "that hybrid with spin–orbit coupling": {"electrons": 2.815, "holes": 0.315}}, "calculated_alignment": "straddling (type I)", "layers": [{"material": "BaTiO₃", "is_an_ordered_model_of_an_alloy": false, "strains_along_the_cell_vectors_in_the_plane_percent": [0.0, 0.0], "principal_strains_in_the_plane_percent": [0.0, 0.0], "strain_along_the_growth_percent": -0.01, "mean_bonds_A": {"Ti–O": 1.997}, "mean_B_O_B_angles_degrees": {"in the plane": 180.0, "across the plane": 180.0}, "electronic_permittivity_r2scan": 6.04, "share_of_exact_exchange": 0.165, "orbitals_of_the_edges_r2scan": {"valence": {"O 2p": 1.0}, "conduction": {"Ti 3d": 1.0}}, "gap_eV": {"r²SCAN": 2.173, "HSE06": 3.222, "dielectric-dependent hybrid": 3.203, "that hybrid with spin–orbit coupling": 3.187}, "structure_before_relaxing_A": {"symbols": ["O", "O", "O", "O", "O", "O", "O", "O", "O", "O", "O", "O", "Ti", "Ti", "Ti", "Ti", "Ba", "Ba", "Ba", "Ba"], "cell": [[5.649, 0.0, 0.0], [0.0, 5.649, 0.0], [0.0, 0.0, 7.988]], "positions": [[1.271025, 1.553475, -0.199722], [4.095525, 1.271025, 0.199722], [1.553475, 4.377975, -0.199722], [4.377975, 4.095525, 0.199722], [0.282418, 0.0, 1.997], [2.542082, 2.8245, 1.997], [1.271025, 1.553475, 4.193722], [4.095525, 1.271025, 3.794278], [1.553475, 4.377975, 4.193722], [4.377975, 4.095525, 3.794278], [-0.282418, 0.0, 5.991], [3.106918, 2.8245, 5.991], [0.0, 0.0, 0.0], [2.8245, 2.8245, 0.0], [0.0, 0.0, 3.994], [2.8245, 2.8245, 3.994], [2.8245, 0.0, 1.997], [0.0, 2.8245, 1.997], [2.8245, 0.0, 5.991], [0.0, 2.8245, 5.991]]}, "structure_after_relaxing_A": {"symbols": ["O", "O", "O", "O", "O", "O", "O", "O", "O", "O", "O", "O", "Ti", "Ti", "Ti", "Ti", "Ba", "Ba", "Ba", "Ba"], "cell": [[5.649, 0.0, 0.0], [0.0, 5.649, 0.0], [0.0, 0.0, 7.987592]], "positions": [[1.412402, 1.412211, 7.987475], [4.236902, 1.412289, 0.000116], [1.412098, 4.236711, 7.987475], [4.236598, 4.236789, 0.000116], [0.000198, -4.3e-05, 1.996898], [2.824302, 2.824457, 1.996898], [1.412402, 1.412211, 3.993912], [4.236902, 1.412289, 3.99368], [1.412098, 4.236711, 3.993912], [4.236598, 4.236789, 3.99368], [5.648802, 4.3e-05, 5.990694], [2.824698, 2.824543, 5.990694], [0.0, 0.0, -0.0], [2.8245, 2.8245, -0.0], [-0.0, 0.0, 3.993796], [2.8245, 2.8245, 3.993796], [2.824537, -9e-06, 1.996898], [-3.7e-05, 2.824491, 1.996898], [2.824463, 9e-06, 5.990694], [3.7e-05, 2.824509, 5.990694]]}}, {"material": "La₀.₅Y₀.₅ScO₃", "is_an_ordered_model_of_an_alloy": true, "strains_along_the_cell_vectors_in_the_plane_percent": [-0.07, -0.07], "principal_strains_in_the_plane_percent": [-0.07, -0.07], "strain_along_the_growth_percent": 0.32, "mean_bonds_A": {"Sc–O": 2.103}, "mean_B_O_B_angles_degrees": {"in the plane": 144.9, "across the plane": 142.3}, "electronic_permittivity_r2scan": 4.5, "share_of_exact_exchange": 0.222, "orbitals_of_the_edges_r2scan": {"valence": {"O 2p": 0.952, "La 5p": 0.012, "La 5d": 0.012, "Y 4d": 0.015}, "conduction": {"O 2p": 0.038, "Sc 3d": 0.687, "La 5d": 0.098, "La 4f": 0.153, "Y 4d": 0.023}}, "gap_eV": {"r²SCAN": 4.564, "HSE06": 5.864, "dielectric-dependent hybrid": 6.328, "that hybrid with spin–orbit coupling": 6.317}, "structure_before_relaxing_A": {"symbols": ["O", "O", "O", "O", "O", "O", "O", "O", "O", "O", "O", "O", "Sc", "Sc", "Sc", "Sc", "La", "Y", "La", "Y"], "cell": [[5.649, 0.0, 0.0], [0.0, 5.649, 0.0], [0.0, 0.0, 7.998396]], "positions": [[1.271025, 1.553475, -0.199949], [4.095525, 1.271025, 0.199949], [1.553475, 4.377975, -0.199949], [4.377975, 4.095525, 0.199949], [0.282466, 0.0, 1.999599], [2.542034, 2.8245, 1.999599], [1.271025, 1.553475, 4.199147], [4.095525, 1.271025, 3.799249], [1.553475, 4.377975, 4.199147], [4.377975, 4.095525, 3.799249], [-0.282466, 0.0, 5.998797], [3.106966, 2.8245, 5.998797], [0.0, 0.0, 0.0], [2.8245, 2.8245, 0.0], [0.0, 0.0, 3.999198], [2.8245, 2.8245, 3.999198], [2.8245, 0.0, 1.999599], [0.0, 2.8245, 1.999599], [2.8245, 0.0, 5.998797], [0.0, 2.8245, 5.998797]]}, "structure_after_relaxing_A": {"symbols": ["O", "O", "O", "O", "O", "O", "O", "O", "O", "O", "O", "O", "Sc", "Sc", "Sc", "Sc", "La", "Y", "La", "Y"], "cell": [[5.649, 0.0, 0.0], [0.0, 5.649, 0.0], [0.0, 0.0, 8.02073]], "positions": [[1.105907, 1.727083, 7.500216], [3.964772, 1.139899, 0.435226], [1.684228, 4.509101, 7.585504], [4.543093, 3.921917, 0.520514], [0.55728, 0.319277, 2.005183], [2.114063, 2.985088, 2.005183], [1.105907, 1.727083, 4.530879], [3.964772, 1.139899, 3.575139], [1.684228, 4.509101, 4.445591], [4.543093, 3.921917, 3.489851], [5.09172, -0.319277, 6.015548], [3.534937, 2.663912, 6.015548], [-0.0, -0.0, -0.0], [2.8245, 2.8245, -0.0], [-0.0, -0.0, 4.010365], [2.8245, 2.8245, 4.010365], [2.87528, -0.260596, 2.005183], [-0.090387, 2.538878, 2.005183], [2.77372, 0.260596, 6.015548], [0.090387, 3.110122, 6.015548]]}}], "superlattice": {"thicknesses_A": {"BaTiO₃": 22.0, "La₀.₅Y₀.₅ScO₃": 26.1}, "atoms_held": [1, 3, 6, 8, 11, 14, 17, 20, 23, 26, 29, 31, 34, 36, 39, 42, 45, 48, 51, 53, 56, 59, 63, 66, 70, 73, 76, 79, 82, 85, 89, 92, 95, 98, 102, 105, 108, 111, 115, 118], "structure_before_relaxing_A": {"symbols": ["O", "O", "O", "O", "O", "O", "O", "O", "O", "O", "O", "O", "O", "O", "O", "O", "O", "O", "O", "O", "O", "O", "O", "O", "O", "O", "O", "O", "O", "O", "O", "O", "O", "Ti", "Ti", "Ti", "Ti", "Ti", "Ti", "Ti", "Ti", "Ti", "Ti", "Ti", "Ba", "Ba", "Ba", "Ba", "Ba", "Ba", "Ba", "Ba", "Ba", "Ba", "Ba", "O", "O", "O", "O", "O", "O", "O", "O", "O", "O", "O", "O", "O", "O", "O", "O", "O", "O", "O", "O", "O", "O", "O", "O", "O", "O", "O", "O", "O", "O", "O", "O", "O", "O", "O", "O", "O", "O", "O", "Sc", "Sc", "Sc", "Sc", "Sc", "Sc", "Sc", "Sc", "Sc", "Sc", "Sc", "Sc", "Sc", "La", "La", "La", "Y", "Y", "Y", "La", "La", "La", "La", "Y", "Y", "Y"], "cell": [[5.649, 0.0, 0.0], [0.0, 5.649, 0.0], [0.0, 0.0, 48.03325]], "positions": [[1.412402, 1.412211, 48.033134], [1.412402, 1.412211, 7.987475], [1.412402, 1.412211, 15.975067], [4.236902, 1.412289, 7.987708], [4.236902, 1.412289, 15.9753], [1.412098, 4.236711, 48.033134], [1.412098, 4.236711, 7.987475], [1.412098, 4.236711, 15.975067], [4.236598, 4.236789, 7.987708], [4.236598, 4.236789, 15.9753], [0.000198, 5.648957, 1.996898], [0.000198, 5.648957, 9.98449], [0.000198, 5.648957, 17.972082], [2.824302, 2.824457, 1.996898], [2.824302, 2.824457, 9.98449], [2.824302, 2.824457, 17.972082], [1.412402, 1.412211, 3.993912], [1.412402, 1.412211, 11.981504], [1.412402, 1.412211, 19.969096], [4.236902, 1.412289, 3.99368], [4.236902, 1.412289, 11.981272], [4.236902, 1.412289, 19.968864], [1.412098, 4.236711, 3.993912], [1.412098, 4.236711, 11.981504], [1.412098, 4.236711, 19.969096], [4.236598, 4.236789, 3.99368], [4.236598, 4.236789, 11.981272], [4.236598, 4.236789, 19.968864], [5.648802, 4.3e-05, 5.990694], [5.648802, 4.3e-05, 13.978286], [2.824698, 2.824543, 5.990694], [2.824698, 2.824543, 13.978286], [2.824698, 2.824543, 21.965878], [-0.0, -0.0, 0.0], [-0.0, -0.0, 7.987592], [-0.0, -0.0, 15.975184], [2.8245, 2.8245, 7.987592], [2.8245, 2.8245, 15.975184], [-0.0, -0.0, 3.993796], [-0.0, -0.0, 11.981388], [-0.0, -0.0, 19.96898], [2.8245, 2.8245, 3.993796], [2.8245, 2.8245, 11.981388], [2.8245, 2.8245, 19.96898], [2.824537, 5.648991, 1.996898], [2.824537, 5.648991, 9.98449], [2.824537, 5.648991, 17.972082], [5.648963, 2.824491, 1.996898], [5.648963, 2.824491, 9.98449], [5.648963, 2.824491, 17.972082], [2.824463, 9e-06, 5.990694], [2.824463, 9e-06, 13.978286], [3.7e-05, 2.824509, 5.990694], [3.7e-05, 2.824509, 13.978286], [3.7e-05, 2.824509, 21.965878], [1.105907, 1.727083, 23.450546], [1.105907, 1.727083, 31.471276], [1.105907, 1.727083, 39.492006], [3.964772, 1.139899, 24.406286], [3.964772, 1.139899, 32.427016], [3.964772, 1.139899, 40.447746], [3.964772, 1.139899, 0.435226], [1.684228, 4.509101, 23.535834], [1.684228, 4.509101, 31.556564], [1.684228, 4.509101, 39.577294], [4.543093, 3.921917, 24.491574], [4.543093, 3.921917, 32.512304], [4.543093, 3.921917, 40.533034], [4.543093, 3.921917, 0.520514], [0.55728, 0.319277, 25.976243], [0.55728, 0.319277, 33.996973], [0.55728, 0.319277, 42.017703], [2.114063, 2.985088, 25.976243], [2.114063, 2.985088, 33.996973], [2.114063, 2.985088, 42.017703], [1.105907, 1.727083, 28.501939], [1.105907, 1.727083, 36.522669], [1.105907, 1.727083, 44.543399], [3.964772, 1.139899, 27.546199], [3.964772, 1.139899, 35.566929], [3.964772, 1.139899, 43.587659], [1.684228, 4.509101, 28.416651], [1.684228, 4.509101, 36.437381], [1.684228, 4.509101, 44.458111], [4.543093, 3.921917, 27.460911], [4.543093, 3.921917, 35.481641], [4.543093, 3.921917, 43.502371], [5.09172, 5.329723, 21.965878], [5.09172, 5.329723, 29.986608], [5.09172, 5.329723, 38.007338], [5.09172, 5.329723, 46.028068], [3.534937, 2.663912, 29.986608], [3.534937, 2.663912, 38.007338], [3.534937, 2.663912, 46.028068], [-0.0, -0.0, 23.97106], [-0.0, -0.0, 31.99179], [-0.0, -0.0, 40.01252], [2.8245, 2.8245, 23.97106], [2.8245, 2.8245, 31.99179], [2.8245, 2.8245, 40.01252], [2.8245, 2.8245, -0.0], [-0.0, -0.0, 27.981425], [-0.0, -0.0, 36.002155], [-0.0, -0.0, 44.022885], [2.8245, 2.8245, 27.981425], [2.8245, 2.8245, 36.002155], [2.8245, 2.8245, 44.022885], [2.87528, 5.388404, 25.976243], [2.87528, 5.388404, 33.996973], [2.87528, 5.388404, 42.017703], [5.558613, 2.538878, 25.976243], [5.558613, 2.538878, 33.996973], [5.558613, 2.538878, 42.017703], [2.77372, 0.260596, 21.965878], [2.77372, 0.260596, 29.986608], [2.77372, 0.260596, 38.007338], [2.77372, 0.260596, 46.028068], [0.090387, 3.110122, 29.986608], [0.090387, 3.110122, 38.007338], [0.090387, 3.110122, 46.028068]]}, "structure_after_relaxing_A": {"symbols": ["O", "O", "O", "O", "O", "O", "O", "O", "O", "O", "O", "O", "O", "O", "O", "O", "O", "O", "O", "O", "O", "O", "O", "O", "O", "O", "O", "O", "O", "O", "O", "O", "O", "Ti", "Ti", "Ti", "Ti", "Ti", "Ti", "Ti", "Ti", "Ti", "Ti", "Ti", "Ba", "Ba", "Ba", "Ba", "Ba", "Ba", "Ba", "Ba", "Ba", "Ba", "Ba", "O", "O", "O", "O", "O", "O", "O", "O", "O", "O", "O", "O", "O", "O", "O", "O", "O", "O", "O", "O", "O", "O", "O", "O", "O", "O", "O", "O", "O", "O", "O", "O", "O", "O", "O", "O", "O", "O", "O", "Sc", "Sc", "Sc", "Sc", "Sc", "Sc", "Sc", "Sc", "Sc", "Sc", "Sc", "Sc", "Sc", "La", "La", "La", "Y", "Y", "Y", "La", "La", "La", "La", "Y", "Y", "Y"], "cell": [[5.649, 0.0, 0.0], [0.0, 5.649, 0.0], [0.0, 0.0, 48.03325]], "positions": [[1.169439, 1.563221, 47.588087], [1.412402, 1.412211, 7.987475], [1.349569, 1.393774, 15.969453], [4.236902, 1.412289, 7.987708], [4.181507, 1.434808, 15.992398], [1.501502, 4.414116, 47.620367], [1.412098, 4.236711, 7.987475], [1.355888, 4.254591, 15.963754], [4.236598, 4.236789, 7.987708], [4.17639, 4.21677, 15.990827], [0.121032, 5.647535, 1.938552], [0.000198, 5.648957, 9.98449], [0.016257, 5.630586, 17.969593], [2.74426, 2.78954, 2.059565], [2.824302, 2.824457, 9.98449], [2.753725, 2.820171, 17.967148], [1.404626, 1.335405, 4.028011], [1.412402, 1.412211, 11.981504], [1.403562, 1.329516, 20.087273], [4.276465, 1.341881, 3.964307], [4.236902, 1.412289, 11.981272], [4.237454, 1.375955, 19.882058], [1.417384, 4.175236, 4.021996], [1.412098, 4.236711, 11.981504], [1.461362, 4.240452, 20.101523], [4.217328, 4.179636, 3.962516], [4.236598, 4.236789, 11.981272], [4.19607, 4.226052, 19.910932], [5.640957, -0.019167, 5.989507], [5.648802, 4.3e-05, 13.978286], [2.836435, 2.804366, 6.013312], [2.824698, 2.824543, 13.978286], [3.003712, 2.685478, 21.863964], [-0.087106, 0.032352, -0.053959], [0.0, 0.0, 7.987592], [0.097183, 0.008424, 15.977869], [2.8245, 2.8245, 7.987592], [2.914881, 2.836087, 15.98055], [0.024616, 0.085707, 4.005452], [0.0, 0.0, 11.981388], [-0.045922, 0.104191, 19.984925], [2.817998, 2.914637, 3.974266], [2.8245, 2.8245, 11.981388], [2.849575, 2.952945, 19.984967], [2.832704, 5.637829, 2.024258], [2.824537, 5.648991, 9.98449], [2.823544, 5.677567, 17.95474], [5.651095, 2.819094, 2.007876], [5.648963, 2.824491, 9.98449], [5.665454, 2.847973, 17.966741], [2.83317, 0.009608, 6.007672], [2.824463, 9e-06, 13.978286], [-0.001657, 2.834858, 6.005713], [3.7e-05, 2.824509, 13.978286], [0.022864, 2.88421, 21.983376], [1.270407, 1.57145, 23.744922], [1.105907, 1.727083, 31.471276], [1.108138, 1.727962, 39.480597], [4.062654, 1.142062, 24.293039], [3.964772, 1.139899, 32.427016], [3.967746, 1.157756, 40.453315], [4.101859, 1.175492, 0.053313], [1.845108, 4.56447, 23.624793], [1.684228, 4.509101, 31.556564], [1.676225, 4.513262, 39.574911], [4.589418, 3.894748, 24.49419], [4.543093, 3.921917, 32.512304], [4.529533, 3.93981, 40.541786], [4.470409, 4.095891, 0.066397], [0.557266, 0.258015, 26.027147], [0.55728, 0.319277, 33.996973], [0.554476, 0.34423, 42.011287], [2.147492, 3.004349, 26.012157], [2.114063, 2.985088, 33.996973], [2.093249, 2.991967, 42.003522], [1.117904, 1.722663, 28.495529], [1.105907, 1.727083, 36.522669], [1.069896, 1.766154, 44.566538], [3.986268, 1.148511, 27.522773], [3.964772, 1.139899, 35.566929], [3.944345, 1.146636, 43.59296], [1.683655, 4.492205, 28.45859], [1.684228, 4.509101, 36.437381], [1.706826, 4.560816, 44.406025], [4.560235, 3.914158, 27.472762], [4.543093, 3.921917, 35.481641], [4.539988, 3.935511, 43.525428], [5.333478, 5.617381, 21.892672], [5.08564, 5.328181, 29.998796], [5.09172, 5.329723, 38.007338], [5.184334, 5.411695, 46.013601], [3.548434, 2.656817, 29.994514], [3.534937, 2.663912, 38.007338], [3.445942, 2.714247, 45.968934], [0.088538, -0.060743, 24.030433], [0.0, 0.0, 31.99179], [-0.003094, 0.011998, 40.008041], [2.814142, 2.793712, 24.04522], [2.8245, 2.8245, 31.99179], [2.816691, 2.830453, 40.006593], [2.854564, 2.872051, -0.074437], [0.007787, -0.016376, 28.002494], [0.0, 0.0, 36.002155], [0.007069, 0.024232, 44.0006], [2.851465, 2.835569, 27.999104], [2.8245, 2.8245, 36.002155], [2.77973, 2.827488, 44.000262], [2.908323, 5.41477, 25.934546], [2.87528, 5.388404, 33.996973], [2.871507, 5.394509, 42.016806], [5.60518, 2.503711, 26.006281], [5.558613, 2.538878, 33.996973], [5.535106, 2.557096, 42.021302], [2.815329, 0.180702, 21.93814], [2.775632, 0.262096, 29.993289], [2.77372, 0.260596, 38.007338], [2.771143, 0.225219, 46.031073], [0.105794, 3.110816, 29.983873], [0.090387, 3.110122, 38.007338], [0.012514, 3.122519, 46.070274]]}}, "run_times": ["r²SCAN relaxation of a strained layer in the DFT code, 4 runs (20 atoms): 22 to 59 s each on 16 vCPUs (AMD EPYC).", "r²SCAN bands and permittivity of a strained layer in the DFT code, 2 runs (20 atoms): 106 to 117 s each on 16 vCPUs (Intel Xeon).", "r²SCAN, HSE06, dielectric-dependent hybrid and spin–orbit levels of a strained layer in the DFT code, 2 runs (20 atoms): 122 to 361 s each on 16 vCPUs (AMD EPYC, Intel Xeon).", "r²SCAN relaxation of the superlattice (120 atoms): 205 s on 16 vCPUs (AMD EPYC)."]}